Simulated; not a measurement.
{"material": "amorphous WO₃", "defect": "S in place of O", "method": "These results are calculated by density functional theory, in the hybrid HSE06 unless a key names another functional. The film is modelled by 6 periodic cells, with no surface, which were chosen from 7 for a low energy and a wide gap. First the learned potential PET-MAD-S 1.6 quenched them from the melt at about 70 K/ps, with springs to keep hot anions from pairing. r²SCAN then aged each by keeping whichever of over 100 local disturbances lowered it, and r²SCAN+rVV10 relaxed it to zero stress. Plain r²SCAN then relaxed its atoms once more. Each site is a random O atom of a cell. The film only relaxes about the defect, and isn't melted or annealed with it, so an impurity that was there during growth may be bonded otherwise. Our plane-wave PAW DFT code relaxed each charge at fixed volume and spin, first in r²SCAN (500 eV) from distorted starts and from the neighbouring charges' structures, and then in HSE06 (450 eV) from the best of those, at Γ. Spin–orbit coupling and zero-point motion are left out. Charged cells have Kumagai and Oba's correction, and vertical levels that of Gake et al., both in our own code, with the film's dielectric constants from perturbation theory in r²SCAN, at Γ in one to three of its cells.", "known_error": "In our tests, mostly on vacancies, H and main-group guests in oxides and nitrides, a site's thermodynamic level in HSE06 moved by 0.05 eV in VASP at the same structures (root mean square), by 0.2 in a cell four times as large, and by 0.2 with 60% more starts, which moved a mean of six sites by 0.1. Most hardly moved, and a few by 1 eV or more. Those starts moved HSE06's vertical levels by 0.4 eV, and formation energies in both HSE06 and r²SCAN by 0.2, apart from two sites in Si₃N₄. Where we compared them, HSE06's gaps of such cells lay from about 1.5 eV under measured ones (SiO₂ and AlN) to about 1 over (Nb₂O₅), so whether a level near an edge is in a real film's gap isn't settled.", "check_against_measurements": "In HSE06, eleven vertical levels in amorphous oxides were 0.9 eV from measured absorption, photoemission and detrapping energies (root mean square), which misses our bar of 0.6, though an absorption also has the attraction that these leave out. The error in a change was 1.2 eV, against 2.1 for predicting none. HSE06's thermodynamic levels in two silicate glasses failed against redox potentials in melts: under 80% of pairs were in order, and changes were worse than predicting none. A melt compensates each charge and these cells don't, and the errors follow the defect's charge, by about 1 eV for each unit.", "definitions": "A level is the Fermi level at which two relaxed charges are equal in energy, whatever barrier lies between them. A vertical level keeps the atoms of its first charge, and has no attraction between electron and hole. Each method's edges are its own highest filled and lowest empty levels of the same cell with nothing added. They can be tail states, and they and the film's own traps can lie on the miscoordinated atoms that a fast quench leaves. U is the level at which a charge gains an electron less that at which it loses one. It is given only at sites where every carrier is on or beside the defect, so its mean needn't be the difference of the mean levels. A carrier counts as spread if under about half of it lies in a sphere of 15 atoms' volume. So small a cell can't hold a shallow, hydrogen-like state. A state with no unpaired electron is spin-restricted. Each method has its own state of each charge, which is the lowest that it found, except that one with a spread carrier has to be 0.7 eV lower to count, and one with a carrier trapped elsewhere 0.5 eV. Charges that weren't tried can be lower, as the film itself can trap further carriers. A bond is any contact within 0.45 Å of the covalent radii's sum that no third atom bridges at over 80°. Formation energies have the Fermi level at the method's own valence edge, and exchange atoms with orthorhombic S₈ and O₂ molecules. They leave out what the glass itself gained, where undoing the defect shows a gain. An atom's spin or share is that in its Voronoi cell.", "charges_tried": ["+2", "+1", "0", "−1"], "site": "5 of 6", "place_angstrom": [4.63, 2.32, 11.52], "bonds_of_the_O_that_was_there_in_r2scan": "W at 1.82, W at 1.99 Å", "the_host_cells_atoms_by_number_of_bonds_in_r2scan": {"O": {"1": 19, "2": 59, "3": 2, "4": 1}, "W": {"4": 2, "5": 11, "6": 14}}, "structure_before_relaxing_made_from_the_r2scan_host": {"lattice_angstrom": [[13.374, -1.443, -0.63], [-1.447, 11.248, -0.849], [-0.595, -0.816, 14.211]], "positions_angstrom": {"O1": [7.93, -0.95, 10.58], "O2": [1.66, 8.28, 4.82], "O3": [2.89, 4.2, 7.18], "O4": [11.06, 7.32, 10.98], "O5": [3.67, 4.47, -1.03], "O6": [5.8, 1.0, 13.65], "O7": [8.21, 0.71, 8.37], "O8": [-0.3, 8.32, -0.33], "O9": [2.09, 5.77, 5.51], "O10": [-0.54, 13.14, 4.36], "O11": [12.19, 4.43, -0.32], "O12": [3.42, 1.21, 6.12], "O13": [3.46, 5.69, 9.43], "O14": [5.84, 3.75, 13.63], "O15": [7.84, 7.04, 8.69], "O16": [6.9, 5.35, 4.56], "O17": [5.08, 8.54, 5.08], "O18": [1.64, 6.69, -0.65], "O19": [-0.4, 6.8, 5.9], "O20": [3.27, 6.13, 12.15], "O21": [5.88, 5.68, 10.24], "O22": [7.92, 1.1, 1.67], "O23": [0.51, 3.39, 12.7], "O24": [0.62, 9.84, 10.34], "O25": [-3.66, 6.85, 10.05], "O26": [6.2, 7.37, 2.68], "O27": [7.21, 4.53, 8.21], "O28": [2.78, 0.08, 9.19], "O29": [3.03, 1.44, 2.77], "O30": [1.18, 8.39, 12.4], "O31": [1.45, 4.8, 10.67], "O32": [3.33, 8.43, 0.15], "O33": [3.04, 2.9, 9.39], "O34": [4.44, 5.93, 4.45], "O35": [-1.07, 6.34, 11.54], "O36": [5.82, 9.74, 0.2], "O37": [1.35, 10.52, 0.43], "O38": [5.23, 7.59, 11.85], "O39": [3.17, 3.33, 4.43], "O40": [10.3, -0.29, 13.79], "O41": [6.89, 9.04, 7.17], "O42": [3.28, 7.71, 6.97], "O43": [6.28, 10.46, 12.46], "O44": [9.88, 5.69, 12.91], "O45": [1.31, 8.28, 1.88], "O46": [0.8, 8.83, 7.28], "O47": [7.24, 1.49, 10.84], "O48": [0.71, 10.76, 3.5], "O49": [3.08, -0.27, 13.44], "O50": [-1.12, 8.32, 9.1], "O51": [8.71, 9.03, 11.07], "O52": [9.65, 8.48, 6.99], "O53": [9.69, 0.83, 11.44], "O54": [10.35, 3.34, 11.51], "O55": [5.14, 7.86, 8.94], "O56": [5.92, 6.74, 6.68], "O57": [3.69, 9.47, 12.51], "O58": [5.3, 1.23, 9.15], "O59": [9.88, 8.29, 13.41], "O60": [4.44, -0.23, 11.14], "O61": [8.25, 2.56, 13.21], "O62": [5.25, 0.45, 1.33], "O63": [0.55, 3.44, 8.47], "O64": [4.39, 2.77, 0.71], "O65": [1.24, 6.07, 7.99], "O66": [1.91, 1.93, 0.27], "O67": [0.2, -0.36, 9.06], "O68": [2.16, 1.4, 11.48], "O69": [-0.5, 0.79, 12.27], "O70": [8.54, 5.88, 6.47], "O71": [5.73, 7.0, 0.08], "O72": [8.07, 6.54, 11.33], "O73": [2.95, 8.22, 10.38], "O74": [3.34, 9.81, 3.1], "O75": [7.71, 7.84, 4.97], "O76": [8.01, 3.16, 5.9], "O77": [7.95, 3.98, 10.74], "O78": [5.28, 4.11, 6.17], "O79": [11.86, 4.17, 8.28], "O80": [4.6, 10.06, 7.61], "W81": [3.67, 4.66, 5.5], "W82": [8.65, 2.47, 11.57], "W83": [4.74, 2.51, 13.33], "W84": [8.14, 7.74, 6.88], "W85": [-2.12, 6.05, 13.2], "W86": [4.94, 8.34, 6.91], "W87": [11.49, 5.44, 9.33], "W88": [2.47, 1.43, 4.72], "W89": [1.18, 7.13, 6.41], "W90": [7.0, 0.33, 0.49], "W91": [0.9, 1.63, 12.73], "W92": [4.37, 6.98, 10.23], "W93": [9.6, 7.51, 11.92], "W94": [9.35, -0.67, 12.45], "W95": [2.31, 9.73, 11.35], "W96": [3.53, 1.15, 1.07], "W97": [1.75, 9.27, 3.33], "W98": [6.15, 7.06, 4.34], "W99": [7.21, 4.58, 6.31], "W100": [3.75, 1.37, 10.01], "W101": [1.88, 4.44, 8.73], "W102": [7.6, 5.56, 9.77], "W103": [1.95, 4.88, 12.42], "W104": [5.0, 8.32, -0.67], "W105": [-0.01, 9.82, 8.62], "W106": [1.42, 8.78, -0.11], "W107": [7.07, 0.12, 9.47], "S108": [4.63, 2.32, 11.52]}}, "gap_in_hse06_ev": 3.59, "gap_in_r2scan_ev": 2.62, "levels": [{"charges": "+2/+1", "above_valence_edge_in_hse06_ev": 2.98, "below_conduction_edge_in_hse06_ev": 0.61, "above_valence_edge_in_r2scan_ev": 2.61, "notes_on_hse06": ["Here a carrier lies mainly on the film's atoms beyond the defect's first neighbours at charge +1, in a trap that the film has anyway or that the defect made."]}, {"charges": "+1/0", "above_valence_edge_in_hse06_ev": 2.3, "below_conduction_edge_in_hse06_ev": 1.29, "above_valence_edge_in_r2scan_ev": 1.19, "notes_on_hse06": ["Here a carrier lies mainly on the film's atoms beyond the defect's first neighbours at charge +1, in a trap that the film has anyway or that the defect made."]}, {"charges": "0/−1", "above_valence_edge_in_hse06_ev": 3.2, "below_conduction_edge_in_hse06_ev": 0.39, "above_valence_edge_in_r2scan_ev": 2.39, "notes_on_hse06": ["Here the spin changes on the atoms beside the S, and hardly on the S itself."]}, {"charges": "+2/0", "above_valence_edge_in_hse06_ev": 2.64, "below_conduction_edge_in_hse06_ev": 0.95, "above_valence_edge_in_r2scan_ev": 1.9}], "vertical_levels": [{"from_charge": "0", "to_charge": "+1", "above_valence_edge_in_hse06_ev": 0.26, "below_conduction_edge_in_hse06_ev": 3.33}, {"from_charge": "−1", "to_charge": "0", "above_valence_edge_in_hse06_ev": 2.23, "below_conduction_edge_in_hse06_ev": 1.35}], "gained_by_the_glass_itself_in_hse06_ev": 0.13, "states_in_hse06": [{"charge": "+2", "unpaired_electrons": 0, "carriers": "on or beside the defect", "lowest_of_the_charges_tried_at_fermi_levels": "below 2.64 eV", "formation_energy_in_r2scan_ev": -1.0, "correction_included_in_hse06_ev": 0.14, "bonds_of_the_added_S": "O at 1.65, W at 2.51, W at 2.68 Å", "new_bonds_between_anions": ["O47–S108 at 1.65 Å"], "unpaired_electrons_tried_in_either_method": [0, 2], "starts": {"HSE06": 1, "r²SCAN": 11}, "largest_force_ev_per_angstrom": 0.035, "relaxed_positions_of_atoms_that_moved_over_0.15_angstrom": {"O1": [7.63, -0.84, 10.75], "O2": [1.45, 8.29, 4.83], "O5": [4.34, 4.57, -1.21], "O6": [6.03, 1.05, 13.89], "O7": [8.08, 0.88, 8.65], "O8": [-0.11, 8.24, -0.31], "O10": [-0.91, 13.13, 3.95], "O12": [2.73, 1.28, 6.32], "O14": [5.95, 3.65, 14.82], "O15": [7.89, 7.0, 8.51], "O16": [6.76, 5.28, 4.42], "O17": [5.03, 8.5, 4.94], "O18": [1.84, 6.61, -0.67], "O19": [-0.46, 6.76, 6.04], "O20": [3.43, 6.16, 12.16], "O21": [5.93, 5.79, 10.13], "O22": [8.03, 0.95, 1.91], "O23": [1.28, 3.14, 13.11], "O26": [6.0, 7.26, 2.53], "O27": [7.12, 4.55, 8.07], "O29": [3.24, 1.31, 2.98], "O30": [1.32, 8.41, 12.49], "O31": [1.63, 4.66, 10.83], "O32": [3.52, 8.29, 0.16], "O34": [4.3, 5.86, 4.35], "O37": [1.57, 10.41, 0.5], "O38": [5.28, 7.73, 11.76], "O39": [2.93, 3.31, 4.47], "O40": [10.43, -0.13, 13.41], "O41": [6.9, 8.96, 7.02], "O43": [6.41, 10.47, 12.63], "O47": [6.81, 1.63, 11.09], "O48": [0.53, 10.74, 3.48], "O49": [2.93, -0.15, 13.4], "O51": [8.53, 9.02, 10.97], "O52": [9.64, 8.39, 6.66], "O53": [9.38, 0.92, 11.28], "O56": [5.83, 6.71, 6.56], "O57": [3.7, 9.65, 12.54], "O59": [9.66, 8.37, 13.36], "O61": [8.17, 2.88, 13.1], "O63": [0.56, 3.53, 8.6], "O66": [1.98, 1.75, 0.67], "O67": [0.13, -0.42, 9.21], "O68": [2.59, 1.5, 11.52], "O69": [0.06, 0.69, 12.42], "O70": [8.44, 5.81, 6.28], "O71": [6.07, 6.98, -0.16], "O72": [8.15, 6.4, 11.2], "O74": [3.18, 9.92, 3.34], "O75": [7.6, 7.75, 4.76], "O76": [7.86, 3.1, 5.79], "O77": [7.95, 3.85, 10.4], "O78": [5.16, 4.08, 6.08], "O80": [4.7, 10.09, 7.48], "W82": [8.7, 2.64, 11.53], "W83": [5.04, 2.61, 13.88], "W84": [8.12, 7.69, 6.61], "W85": [-2.08, 6.19, 13.3], "W88": [2.16, 1.43, 4.73], "W90": [7.14, 0.31, 0.66], "W91": [1.49, 1.32, 13.03], "W94": [9.26, -0.64, 12.33], "W96": [3.58, 0.94, 1.29], "W98": [6.02, 6.98, 4.18], "W99": [7.09, 4.53, 6.16], "W102": [7.65, 5.57, 9.56], "W103": [2.24, 4.76, 12.48], "W104": [5.17, 8.25, -0.75], "W106": [1.65, 8.59, -0.1], "W107": [6.85, 0.12, 9.49], "S108": [5.52, 2.6, 11.42]}}, {"charge": "+1", "unpaired_electrons": 1, "carriers": "some trapped elsewhere in the film", "formation_energy_in_r2scan_ev": 1.61, "correction_included_in_hse06_ev": 0.15, "bonds_of_the_added_S": "O at 1.65, W at 2.52, W at 2.67 Å", "new_bonds_between_anions": ["O47–S108 at 1.65 Å"], "atoms_with_most_spin": [{"atom": "W106", "spin": 0.43, "from_the_added_atom_angstrom": 7.3, "bonds": "O at 1.76, O at 1.89, O at 1.94, O at 1.97, O at 2.02, O at 2.02 Å"}, {"atom": "W96", "spin": 0.14, "from_the_added_atom_angstrom": 5.5, "bonds": "O at 1.77, O at 1.81, O at 1.86, O at 1.95, O at 2.03, O at 2.12 Å"}, {"atom": "W104", "spin": 0.11, "from_the_added_atom_angstrom": 5.3, "bonds": "O at 1.67, O at 1.85, O at 1.87, O at 1.90, O at 2.14, O at 2.58 Å"}], "other_minima": [{"uncorrected_energy_over_this_in_hse06_ev": 0.53, "unpaired_electrons": 1, "carriers": "on or beside the defect"}, {"uncorrected_energy_over_this_in_hse06_ev": 0.61, "unpaired_electrons": 1, "carriers": "on or beside the defect"}], "unpaired_electrons_tried_in_either_method": [1], "starts": {"HSE06": 3, "r²SCAN": 17}, "largest_force_ev_per_angstrom": 0.017, "relaxed_positions_of_atoms_that_moved_over_0.15_angstrom": {"O1": [7.67, -0.81, 10.69], "O2": [1.46, 8.3, 4.83], "O4": [11.0, 7.53, 11.07], "O5": [4.38, 4.58, -1.26], "O6": [6.05, 1.04, 13.85], "O7": [8.07, 0.92, 8.58], "O8": [-0.16, 8.25, -0.25], "O10": [-0.89, 13.12, 3.91], "O11": [12.0, 4.51, -0.25], "O12": [2.75, 1.27, 6.28], "O14": [5.93, 3.61, 14.84], "O15": [7.91, 7.02, 8.46], "O16": [6.75, 5.3, 4.41], "O17": [5.02, 8.51, 4.94], "O18": [1.86, 6.59, -0.65], "O19": [-0.46, 6.77, 6.04], "O20": [3.44, 6.17, 12.15], "O21": [5.94, 5.79, 10.08], "O22": [8.08, 0.94, 1.89], "O23": [1.31, 3.15, 13.14], "O26": [5.98, 7.27, 2.52], "O27": [7.14, 4.56, 8.03], "O29": [3.27, 1.33, 2.98], "O30": [1.34, 8.38, 12.5], "O31": [1.64, 4.66, 10.83], "O32": [3.6, 8.31, 0.2], "O34": [4.29, 5.88, 4.34], "O36": [5.96, 9.69, 0.12], "O37": [1.64, 10.4, 0.52], "O38": [5.28, 7.73, 11.72], "O39": [2.93, 3.32, 4.46], "O40": [10.43, -0.06, 13.39], "O41": [6.9, 8.98, 6.99], "O43": [6.42, 10.52, 12.58], "O44": [9.85, 5.88, 12.97], "O47": [6.82, 1.64, 11.03], "O48": [0.54, 10.74, 3.45], "O49": [2.93, -0.18, 13.41], "O50": [-1.06, 8.2, 9.16], "O51": [8.52, 9.05, 10.97], "O52": [9.64, 8.42, 6.61], "O53": [9.39, 0.97, 11.23], "O54": [10.32, 3.53, 11.56], "O56": [5.84, 6.72, 6.54], "O57": [3.7, 9.64, 12.53], "O59": [9.65, 8.48, 13.37], "O61": [8.16, 2.9, 13.08], "O62": [5.41, 0.45, 1.41], "O63": [0.58, 3.54, 8.6], "O66": [1.95, 1.7, 0.67], "O67": [0.1, -0.46, 9.25], "O68": [2.61, 1.51, 11.55], "O69": [0.07, 0.73, 12.42], "O70": [8.45, 5.83, 6.23], "O71": [6.12, 6.97, -0.17], "O72": [8.15, 6.47, 11.14], "O74": [3.2, 9.91, 3.33], "O75": [7.59, 7.78, 4.73], "O76": [7.88, 3.11, 5.76], "O77": [7.95, 3.88, 10.37], "O78": [5.17, 4.09, 6.05], "O79": [11.9, 4.0, 8.37], "O80": [4.7, 10.1, 7.46], "W82": [8.73, 2.69, 11.51], "W83": [5.05, 2.58, 13.86], "W84": [8.12, 7.7, 6.59], "W85": [-2.08, 6.29, 13.37], "W86": [4.94, 8.34, 6.76], "W88": [2.18, 1.42, 4.69], "W90": [7.16, 0.29, 0.66], "W91": [1.5, 1.32, 13.07], "W94": [9.26, -0.59, 12.31], "W96": [3.6, 0.89, 1.3], "W98": [6.01, 6.99, 4.17], "W99": [7.1, 4.54, 6.15], "W102": [7.66, 5.61, 9.56], "W103": [2.27, 4.75, 12.48], "W104": [5.19, 8.22, -0.75], "W106": [1.7, 8.53, -0.1], "W107": [6.86, 0.16, 9.45], "S108": [5.53, 2.61, 11.38]}}, {"charge": "0", "unpaired_electrons": 0, "lowest_of_the_charges_tried_at_fermi_levels": "above 2.64 eV and below 3.20 eV", "formation_energy_in_r2scan_ev": 2.8, "bonds_of_the_added_S": "W at 2.39, W at 2.68, W at 2.78 Å", "other_minima": [{"uncorrected_energy_over_this_in_hse06_ev": 0.97, "unpaired_electrons": 0, "carriers": "some trapped elsewhere in the film"}], "unpaired_electrons_tried_in_either_method": [0, 2], "starts": {"HSE06": 4, "r²SCAN": 12}, "largest_force_ev_per_angstrom": 0.021, "relaxed_positions_of_atoms_that_moved_over_0.15_angstrom": {"O1": [7.78, -0.91, 10.37], "O2": [1.51, 8.04, 4.74], "O3": [3.08, 4.26, 7.32], "O4": [10.84, 8.24, 12.86], "O5": [3.98, 5.05, -0.2], "O6": [5.67, 1.13, 13.91], "O7": [8.27, 0.66, 8.14], "O8": [-0.19, 8.14, -0.41], "O9": [2.08, 5.58, 5.56], "O10": [-0.66, 12.93, 4.55], "O12": [3.24, 0.9, 6.3], "O13": [3.67, 5.76, 9.48], "O14": [5.82, 3.64, 14.98], "O15": [8.03, 7.19, 8.42], "O17": [5.0, 8.43, 4.89], "O18": [1.8, 6.61, -0.84], "O19": [-0.39, 6.54, 6.05], "O20": [3.53, 6.16, 12.15], "O21": [6.18, 6.11, 10.24], "O22": [7.62, 1.15, 2.03], "O23": [1.33, 3.06, 12.9], "O25": [-3.57, 6.77, 9.65], "O26": [5.91, 7.08, 2.54], "O27": [7.24, 4.72, 8.14], "O28": [2.83, -0.09, 9.07], "O29": [2.86, 1.24, 2.95], "O31": [1.79, 4.61, 10.77], "O33": [3.07, 2.78, 9.24], "O34": [4.36, 5.74, 4.47], "O35": [-1.3, 6.44, 11.5], "O38": [5.25, 7.89, 11.82], "O39": [3.13, 3.07, 4.67], "O40": [10.3, 0.11, 14.31], "O41": [6.87, 9.04, 6.89], "O43": [6.22, 10.75, 12.78], "O44": [9.88, 5.73, 13.1], "O46": [0.79, 8.7, 7.19], "O47": [7.31, 1.63, 10.52], "O48": [0.54, 10.57, 3.57], "O49": [2.73, -0.16, 13.34], "O50": [-1.0, 8.12, 9.06], "O51": [8.56, 9.25, 11.65], "O52": [9.61, 8.6, 6.46], "O53": [9.49, 0.95, 11.79], "O55": [5.09, 7.97, 8.78], "O57": [3.57, 9.67, 12.59], "O59": [8.32, 7.84, 14.0], "O61": [7.77, 2.86, 12.98], "O62": [5.07, 0.45, 1.42], "O64": [4.09, 2.68, 0.91], "O65": [1.39, 6.07, 8.1], "O66": [1.73, 1.74, 0.53], "O67": [0.2, -0.58, 9.0], "O68": [2.18, 1.2, 11.22], "O69": [-0.26, 0.77, 12.35], "O70": [8.56, 5.93, 6.25], "O71": [6.06, 7.14, -0.11], "O72": [8.69, 6.72, 10.98], "O74": [3.18, 9.76, 3.23], "O75": [7.59, 7.76, 4.67], "O77": [8.01, 4.18, 10.58], "O79": [12.02, 3.85, 8.26], "O80": [4.62, 10.09, 7.31], "W81": [3.7, 4.48, 5.6], "W82": [8.46, 2.64, 11.47], "W83": [4.74, 2.73, 14.08], "W84": [8.14, 7.81, 6.52], "W86": [4.92, 8.34, 6.72], "W87": [11.56, 5.21, 9.13], "W88": [2.33, 1.22, 4.91], "W89": [1.2, 6.94, 6.41], "W90": [6.83, 0.43, 0.75], "W91": [1.28, 1.25, 12.8], "W92": [4.53, 7.1, 10.18], "W93": [9.26, 7.65, 12.6], "W94": [9.37, -0.39, 13.0], "W96": [3.24, 0.95, 1.24], "W97": [1.62, 9.13, 3.33], "W98": [6.02, 6.88, 4.2], "W100": [3.67, 1.26, 9.93], "W101": [1.98, 4.45, 8.88], "W102": [7.85, 5.82, 9.59], "W103": [2.41, 4.75, 12.58], "W105": [0.07, 9.69, 8.53], "W106": [1.53, 8.58, -0.18], "W107": [7.08, 0.14, 9.21], "S108": [4.47, 3.09, 11.73]}}, {"charge": "−1", "unpaired_electrons": 1, "carriers": "on or beside the defect", "lowest_of_the_charges_tried_at_fermi_levels": "above 3.20 eV", "formation_energy_in_r2scan_ev": 5.19, "correction_included_in_hse06_ev": -0.04, "bonds_of_the_added_S": "W at 2.42, W at 2.55, W at 2.73 Å", "atoms_with_most_spin": [{"atom": "W103", "spin": 0.61, "from_the_added_atom_angstrom": 2.4, "bonds": "O at 1.80, O at 1.91, O at 1.97, O at 2.04, O at 2.05, S at 2.42 Å"}, {"atom": "W101", "spin": 0.1, "from_the_added_atom_angstrom": 4.1, "bonds": "O at 1.67, O at 1.85, O at 1.92, O at 1.95, O at 2.02, O at 2.26 Å"}], "other_minima": [{"uncorrected_energy_over_this_in_hse06_ev": -0.08, "unpaired_electrons": 1, "carriers": "some trapped elsewhere in the film"}, {"uncorrected_energy_over_this_in_hse06_ev": 0.24, "unpaired_electrons": 1}, {"uncorrected_energy_over_this_in_hse06_ev": 0.3, "unpaired_electrons": 1, "carriers": "some trapped elsewhere in the film"}], "unpaired_electrons_tried_in_either_method": [1], "starts": {"HSE06": 5, "r²SCAN": 10}, "largest_force_ev_per_angstrom": 0.024, "relaxed_positions_of_atoms_that_moved_over_0.15_angstrom": {"O1": [7.79, -0.85, 10.37], "O2": [1.55, 8.02, 4.7], "O3": [3.16, 4.27, 7.32], "O4": [10.84, 8.32, 12.75], "O5": [4.2, 5.09, -0.11], "O6": [5.67, 1.15, 13.88], "O7": [8.2, 0.74, 8.13], "O8": [-0.2, 8.1, -0.34], "O9": [2.1, 5.56, 5.54], "O10": [-0.65, 12.84, 4.51], "O11": [11.9, 4.51, -0.13], "O12": [3.26, 0.8, 6.29], "O13": [3.69, 5.77, 9.46], "O14": [5.84, 3.44, 15.41], "O15": [8.06, 7.23, 8.36], "O16": [6.87, 5.27, 4.43], "O17": [4.99, 8.45, 4.87], "O18": [1.91, 6.56, -0.78], "O19": [-0.36, 6.53, 6.01], "O20": [3.59, 6.13, 12.11], "O21": [6.21, 6.14, 10.17], "O22": [7.66, 1.24, 1.96], "O23": [1.46, 3.05, 13.01], "O24": [0.63, 9.66, 10.29], "O25": [-3.56, 6.77, 9.61], "O26": [5.86, 7.11, 2.51], "O27": [7.27, 4.75, 8.08], "O28": [2.77, -0.12, 9.09], "O29": [2.93, 1.18, 2.99], "O31": [1.79, 4.57, 10.7], "O32": [3.56, 8.35, 0.11], "O33": [3.04, 2.73, 9.25], "O34": [4.37, 5.74, 4.46], "O35": [-1.4, 6.53, 11.58], "O36": [5.87, 9.9, 0.2], "O37": [1.39, 10.28, 0.49], "O38": [5.28, 7.9, 11.77], "O39": [3.13, 3.03, 4.72], "O40": [10.34, 0.11, 14.22], "O41": [6.87, 9.08, 6.85], "O42": [3.29, 7.71, 6.81], "O43": [6.26, 10.79, 12.71], "O44": [9.79, 5.87, 13.15], "O45": [1.45, 8.06, 1.76], "O46": [0.79, 8.68, 7.17], "O47": [7.3, 1.68, 10.53], "O48": [0.56, 10.49, 3.53], "O49": [2.75, -0.22, 13.39], "O50": [-0.95, 8.0, 9.05], "O51": [8.59, 9.32, 11.48], "O52": [9.6, 8.65, 6.37], "O53": [9.49, 1.04, 11.75], "O54": [10.19, 3.49, 11.67], "O55": [5.11, 8.01, 8.75], "O56": [5.94, 6.78, 6.51], "O57": [3.6, 9.65, 12.58], "O58": [5.23, 1.12, 9.24], "O59": [8.3, 8.06, 13.88], "O60": [4.35, -0.18, 11.26], "O61": [7.69, 2.95, 12.98], "O62": [5.12, 0.39, 1.41], "O64": [4.11, 2.64, 1.01], "O65": [1.4, 6.06, 8.06], "O66": [1.78, 1.65, 0.6], "O67": [0.16, -0.69, 9.06], "O68": [2.18, 1.17, 11.29], "O69": [-0.26, 0.89, 12.46], "O70": [8.58, 5.97, 6.2], "O71": [6.18, 7.19, -0.15], "O72": [8.72, 6.76, 10.92], "O74": [3.21, 9.73, 3.19], "O75": [7.56, 7.8, 4.62], "O76": [8.17, 3.23, 5.88], "O77": [8.0, 4.22, 10.54], "O78": [5.41, 4.0, 6.1], "O79": [12.02, 3.72, 8.46], "O80": [4.62, 10.11, 7.31], "W81": [3.72, 4.46, 5.6], "W82": [8.43, 2.72, 11.48], "W83": [4.73, 2.78, 14.34], "W84": [8.13, 7.85, 6.45], "W85": [-2.29, 6.16, 13.39], "W86": [4.92, 8.38, 6.71], "W87": [11.56, 5.17, 9.2], "W88": [2.36, 1.15, 4.89], "W89": [1.22, 6.92, 6.39], "W90": [6.86, 0.52, 0.68], "W91": [1.31, 1.26, 12.93], "W92": [4.53, 7.13, 10.14], "W93": [9.26, 7.75, 12.51], "W94": [9.39, -0.34, 12.91], "W96": [3.27, 0.75, 1.29], "W97": [1.66, 9.07, 3.27], "W98": [5.98, 6.9, 4.17], "W100": [3.6, 1.22, 9.98], "W101": [1.98, 4.42, 8.87], "W102": [7.87, 5.86, 9.53], "W103": [2.69, 4.6, 12.45], "W104": [5.23, 8.44, -0.71], "W105": [0.05, 9.62, 8.56], "W106": [1.63, 8.24, -0.22], "W107": [7.04, 0.19, 9.23], "S108": [4.43, 3.05, 11.83]}}]}